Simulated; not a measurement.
{"material": "amorphous Y₀.₆Nb₀.₄O₁.₉ on GaAs", "family": "amorphous insulators on silicon, germanium and other cubic channels", "design": {"channel": "GaAs", "host": "Y", "guest": "Nb", "share": 0.4, "nitrogen": 0}, "what": "one periodic stack of amorphous Y₀.₆Nb₀.₄O₁.₉ and GaAs(001), with two interfaces", "formula": "Ga48Nb17Y25As40O92", "method": "A stack is periodic, with two abrupt interfaces on GaAs(001), and has no native oxide, interlayer, hydrogen or fixed charge. Both of the channel's faces end in Ga. The insulator has just enough extra anions to take the electrons of the faces' cut bonds. The insulator was melted and quenched between the faces by the learned potential PET-MAD, with every mass set to 25 u, under restraints that keep the channel whole, its back bonds free of anions, the anions apart and the film unpolarised. Then r²SCAN relaxed it for up to about eight steps at one k-point, with the channel's inner planes held, and lined up the two sides by the potentials at their atoms. The insulator's edges are medians over 6 cells of the glass alone, which PET-MAD quenched and r²SCAN relaxed. They are from PBE0 with 1/ε∞ of exact exchange, in one snapshot of PET-MAD's zero-point and 300 K vibrations. The channel's edges are HSE06's at r²SCAN's lattice, with the valence edge raised as spin–orbit coupling raises r²SCAN's. The code is our DFT code, but for the channel's lattice and spin–orbit shift and the glass's ε∞, which are VASP's.", "check_against_measurements": {"summary": "This method failed its check, against internal photoemission from one group on 12 channels and photoemission from seven groups on silicon. Between channels, a change in the insulator's conduction edge over the channel's valence edge was 0.68 eV off (root mean square), where 0.5 was allowed and predicting no change gives 0.70. A change of insulator was 0.69 eV off for electrons, against 0.64, and 0.87 for holes, against 0.92. Without silica, both were about twice as far off as predicting no change. Against internal photoemission, the conduction edges of insulators other than silica lay 0.5 eV too low on silicon, on average, and 0.5 eV too high on germanium. Barriers for holes were 0.7 eV too high on average, and Al₂O₃'s and HfO₂'s on silicon 0.9 to 2.3 eV too high. Nine of the alloy channels weren't compared, SiGe among them. The channel's gap, which the barrier for electrons subtracts, is unchecked, as are the density, the permittivity and the bonds.", "properties": {}}, "caveats": ["The potential feels no long-range field, and it sets where the ions near the interface end up, and so the interface's dipole. Melting eight pairs again in r²SCAN moved their mean barriers by up to 0.7 eV, and the standard errors leave that out.", "A stack has a gap if r²SCAN gives it over 0.3 eV at its one k-point. The others are averaged in, and the mean is unsound if they are the majority.", "By our own rule, a cell is partly crystallised if its cations' strongest Bragg peak is over half a perfect crystal's. Glassy ones have 0.15 to 0.4 of it, and some lie between.", "The hybrid's gaps of these glasses can miss those of real films by about 2 eV either way. Silica's is 9.9 eV against a measured 8.9 (Afanas'ev and Stesmans, 2000)."], "this_stack": {"electron_barrier_ev": 1.497, "hole_barrier_ev": 2.958, "r2scan_gap_at_one_k_point_ev": 1.629}, "mean_of_all_stacks": {"electron_barrier_ev": 1.422, "hole_barrier_ev": 3.033, "percent_with_a_gap": 100.0}, "partly_crystallised": false, "strongest_bragg_peak_of_the_cations": 0.247, "mean_atom_of_the_channel_faces": {"bonds_to_insulator_anions": 2.062, "bonds_to_insulator_cations": 0.0, "bonds_along_the_face": 0.0, "share_with_under_four_bonds": 0.125}, "largest_force_left_ev_angstrom": 0.062, "quench_ps": 13.8, "structure_from_learned_potential": {"lattice_angstrom": [[11.336, 0.0, 0.0], [0.0, 11.336, 0.0], [0.0, 0.0, 31.295]], "sites_fractional": [["Ga", 0.0131, 0.0277, 0.4654], ["Ga", 0.2109, 0.2216, 0.4381], ["Ga", 0.9763, 0.5256, 0.4649], ["Ga", 0.2387, 0.7154, 0.4517], ["Ga", 0.511, 0.0058, 0.4555], ["Ga", 0.7209, 0.2097, 0.4561], ["Ga", 0.5147, 0.5205, 0.4539], ["Ga", 0.7186, 0.7388, 0.4467], ["As", 0.1107, 0.3882, 0.4091], ["As", 0.3788, 0.1242, 0.4078], ["As", 0.1243, 0.8776, 0.4164], ["As", 0.3737, 0.6144, 0.4049], ["As", 0.6215, 0.3672, 0.4125], ["As", 0.8765, 0.1203, 0.4115], ["As", 0.6116, 0.8774, 0.404], ["As", 0.8698, 0.6265, 0.4074], ["Ga", 0.9974, 0.2503, 0.3635], ["Ga", 0.2484, 0.9952, 0.3644], ["Ga", 0.001, 0.7534, 0.3649], ["Ga", 0.2441, 0.4915, 0.3611], ["Ga", 0.4988, 0.2531, 0.3625], ["Ga", 0.7508, 0.9982, 0.3631], ["Ga", 0.4942, 0.7478, 0.3606], ["Ga", 0.7482, 0.4942, 0.364], ["As", 0.125, 0.125, 0.317], ["As", 0.375, 0.375, 0.317], ["As", 0.125, 0.625, 0.317], ["As", 0.375, 0.875, 0.317], ["As", 0.625, 0.125, 0.317], ["As", 0.875, 0.375, 0.317], ["As", 0.625, 0.625, 0.317], ["As", 0.875, 0.875, 0.317], ["Ga", 0.0, 0.0, 0.2717], ["Ga", 0.25, 0.25, 0.2717], ["Ga", 0.0, 0.5, 0.2717], ["Ga", 0.25, 0.75, 0.2717], ["Ga", 0.5, 0.0, 0.2717], ["Ga", 0.75, 0.25, 0.2717], ["Ga", 0.5, 0.5, 0.2717], ["Ga", 0.75, 0.75, 0.2717], ["As", 0.125, 0.375, 0.2264], ["As", 0.375, 0.125, 0.2264], ["As", 0.125, 0.875, 0.2264], ["As", 0.375, 0.625, 0.2264], ["As", 0.625, 0.375, 0.2264], ["As", 0.875, 0.125, 0.2264], ["As", 0.625, 0.875, 0.2264], ["As", 0.875, 0.625, 0.2264], ["Ga", 0.0, 0.25, 0.1811], ["Ga", 0.25, 0.0, 0.1811], ["Ga", 0.0, 0.75, 0.1811], ["Ga", 0.25, 0.5, 0.1811], ["Ga", 0.5, 0.25, 0.1811], ["Ga", 0.75, 0.0, 0.1811], ["Ga", 0.5, 0.75, 0.1811], ["Ga", 0.75, 0.5, 0.1811], ["As", 0.125, 0.125, 0.1358], ["As", 0.375, 0.375, 0.1358], ["As", 0.125, 0.625, 0.1358], ["As", 0.375, 0.875, 0.1358], ["As", 0.625, 0.125, 0.1358], ["As", 0.875, 0.375, 0.1358], ["As", 0.625, 0.625, 0.1358], ["As", 0.875, 0.875, 0.1358], ["Ga", 0.0018, 0.0053, 0.0871], ["Ga", 0.2462, 0.2534, 0.0899], ["Ga", 0.0028, 0.4985, 0.0893], ["Ga", 0.2537, 0.746, 0.087], ["Ga", 0.4961, 0.0024, 0.0933], ["Ga", 0.7578, 0.2489, 0.0886], ["Ga", 0.4943, 0.5066, 0.0891], ["Ga", 0.7558, 0.7471, 0.0938], ["As", 0.13, 0.3801, 0.0418], ["As", 0.3686, 0.1208, 0.045], ["As", 0.1334, 0.8825, 0.0403], ["As", 0.3668, 0.6116, 0.0401], ["As", 0.6355, 0.393, 0.0427], ["As", 0.8816, 0.1333, 0.0393], ["As", 0.6268, 0.8727, 0.0544], ["As", 0.8762, 0.6309, 0.0452], ["Ga", 0.0025, 0.2876, 0.9877], ["Ga", 0.299, 0.9608, 0.9937], ["Ga", 0.008, 0.7466, 0.9992], ["Ga", 0.1969, 0.5081, 0.9792], ["Ga", 0.5332, 0.2245, 0.0173], ["Ga", 0.7272, 0.0071, 0.0088], ["Ga", 0.5078, 0.7464, 0.0099], ["Ga", 0.73, 0.5487, 0.9953], ["Y", 0.2121, 0.4279, 0.8696], ["Y", 0.0783, 0.5262, 0.6231], ["Nb", 0.4627, 0.4584, 0.7871], ["O", 0.0337, 0.3162, 0.8788], ["O", 0.1238, 0.8526, 0.5375], ["O", 0.1883, 0.3814, 0.5898], ["O", 0.9593, 0.9022, 0.6114], ["O", 0.9262, 0.2723, 0.7552], ["O", 0.7848, 0.6687, 0.712], ["O", 0.6181, 0.1242, 0.984], ["O", 0.1436, 0.7011, 0.7663], ["O", 0.9547, 0.5235, 0.7329], ["O", 0.4678, 0.8474, 0.7451], ["Nb", 0.1044, 0.1707, 0.8981], ["Nb", 0.9365, 0.0377, 0.7229], ["Nb", 0.0841, 0.6284, 0.8169], ["Y", 0.7582, 0.5749, 0.8221], ["O", 0.9704, 0.6548, 0.6617], ["O", 0.4049, 0.9577, 0.4943], ["O", 0.4113, 0.6066, 0.7509], ["Y", 0.9108, 0.2452, 0.8238], ["O", 0.2497, 0.9381, 0.8152], ["Y", 0.0754, 0.3751, 0.7364], ["O", 0.3611, 0.1398, 0.788], ["Y", 0.5231, 0.0002, 0.9305], ["O", 0.9248, 0.6592, 0.8007], ["O", 0.3316, 0.4079, 0.7468], ["O", 0.9649, 0.3986, 0.6643], ["Y", 0.098, 0.2748, 0.5406], ["O", 0.4682, 0.7531, 0.8304], ["O", 0.0038, 0.6278, 0.5669], ["O", 0.0208, 0.1223, 0.6765], ["O", 0.7557, 0.8137, 0.4964], ["O", 0.0594, 0.4275, 0.954], ["Nb", 0.9212, 0.4449, 0.9123], ["Y", 0.6019, 0.4478, 0.6291], ["Y", 0.8977, 0.2193, 0.6331], ["O", 0.1263, 0.1468, 0.481], ["O", 0.7165, 0.4228, 0.7026], ["O", 0.7764, 0.2757, 0.5063], ["O", 0.2449, 0.6288, 0.8432], ["Y", 0.9705, 0.7175, 0.7305], ["O", 0.1385, 0.6593, 0.982], ["O", 0.3704, 0.0273, 0.7006], ["O", 0.5707, 0.8322, 0.9015], ["O", 0.2017, 0.2065, 0.7316], ["Y", 0.3244, 0.7687, 0.786], ["O", 0.5139, 0.6753, 0.5619], ["O", 0.5748, 0.1039, 0.7415], ["O", 0.7566, 0.5781, 0.6357], ["O", 0.0362, 0.5521, 0.8825], ["Nb", 0.6228, 0.1464, 0.6102], ["Y", 0.9531, 0.9341, 0.8458], ["O", 0.7375, 0.8163, 0.5827], ["O", 0.4982, 0.6029, 0.6727], ["O", 0.426, 0.0223, 0.8672], ["O", 0.791, 0.8458, 0.8651], ["O", 0.9187, 0.1097, 0.8784], ["O", 0.4165, 0.4624, 0.8438], ["O", 0.6172, 0.6315, 0.4738], ["O", 0.9351, 0.357, 0.5793], ["O", 0.076, 0.1689, 0.956], ["Y", 0.1979, 0.0591, 0.6693], ["O", 0.3046, 0.7994, 0.8996], ["O", 0.8375, 0.4208, 0.8605], ["O", 0.3011, 0.2144, 0.6475], ["O", 0.8442, 0.5534, 0.5046], ["O", 0.9188, 0.0176, 0.7829], ["O", 0.74, 0.9553, 0.9525], ["Y", 0.4475, 0.6538, 0.887], ["Y", 0.3981, 0.2265, 0.7225], ["O", 0.6257, 0.6675, 0.9764], ["O", 0.6111, 0.5263, 0.7802], ["O", 0.5083, 0.2684, 0.5943], ["Y", 0.8076, 0.7845, 0.6458], ["O", 0.2483, 0.2391, 0.8889], ["O", 0.2315, 0.6233, 0.5799], ["O", 0.1215, 0.0013, 0.885], ["O", 0.9544, 0.775, 0.9445], ["O", 0.1263, 0.9896, 0.7358], ["Nb", 0.3897, 0.5865, 0.5487], ["O", 0.6431, 0.0804, 0.4791], ["O", 0.6896, 0.7437, 0.7918], ["O", 0.7084, 0.2825, 0.6345], ["O", 0.034, 0.1415, 0.5854], ["O", 0.6384, 0.8587, 0.6875], ["O", 0.559, 0.04, 0.5667], ["Nb", 0.5285, 0.972, 0.71], ["O", 0.0973, 0.6354, 0.4793], ["O", 0.4362, 0.873, 0.9822], ["Nb", 0.2852, 0.9506, 0.8787], ["Y", 0.5976, 0.697, 0.7301], ["O", 0.4283, 0.4864, 0.5035], ["Nb", 0.3735, 0.5141, 0.6957], ["Nb", 0.1277, 0.6906, 0.5379], ["O", 0.2089, 0.9831, 0.6006], ["Y", 0.13, 0.7024, 0.9128], ["O", 0.2986, 0.2039, 0.5542], ["Nb", 0.3383, 0.3048, 0.6002], ["Y", 0.5522, 0.146, 0.825], ["Y", 0.7057, 0.6664, 0.5408], ["Nb", 0.6308, 0.8276, 0.8389], ["O", 0.6532, 0.6405, 0.8734], ["O", 0.2759, 0.5355, 0.9261], ["O", 0.5618, 0.0718, 0.6564], ["O", 0.3095, 0.0192, 0.9382], ["O", 0.8174, 0.549, 0.9429], ["Y", 0.3718, 0.0185, 0.5542], ["O", 0.8051, 0.1167, 0.7012], ["O", 0.2214, 0.5221, 0.6747], ["O", 0.1056, 0.1567, 0.8176], ["O", 0.1062, 0.4594, 0.8046], ["O", 0.6993, 0.4678, 0.5629], ["O", 0.4504, 0.3765, 0.6755], ["Y", 0.7786, 0.1395, 0.9255], ["Nb", 0.0498, 0.9771, 0.5743], ["Y", 0.7414, 0.9681, 0.5379], ["O", 0.2972, 0.6947, 0.508], ["O", 0.4103, 0.4699, 0.5943], ["O", 0.777, 0.0941, 0.5938], ["Nb", 0.8332, 0.4066, 0.5351], ["O", 0.9113, 0.8879, 0.7013], ["O", 0.6192, 0.9721, 0.816], ["Y", 0.7225, 0.2535, 0.7411], ["O", 0.8685, 0.3082, 0.9481], ["O", 0.9994, 0.395, 0.4999], ["O", 0.6196, 0.1407, 0.8928], ["O", 0.9499, 0.9999, 0.52], ["O", 0.7277, 0.2233, 0.8084], ["Y", 0.7555, 0.7589, 0.9272], ["Nb", 0.8427, 0.5165, 0.6849], ["O", 0.0647, 0.7771, 0.8523], ["O", 0.5254, 0.3099, 0.7735], ["Nb", 0.206, 0.0884, 0.779]]}, "structure_after_r2scan": {"lattice_angstrom": [[11.336, 0.0, 0.0], [0.0, 11.336, 0.0], [0.0, 0.0, 31.295]], "sites_fractional": [["Ga", 0.013, 0.025, 0.4649], ["Ga", 0.2114, 0.2211, 0.438], ["Ga", 0.9718, 0.5264, 0.4658], ["Ga", 0.2382, 0.7138, 0.4517], ["Ga", 0.5073, 0.0029, 0.4546], ["Ga", 0.7171, 0.2055, 0.454], ["Ga", 0.5127, 0.5178, 0.4549], ["Ga", 0.7163, 0.736, 0.447], ["As", 0.1112, 0.3874, 0.4092], ["As", 0.378, 0.124, 0.4074], ["As", 0.1242, 0.8756, 0.4166], ["As", 0.3735, 0.6134, 0.4051], ["As", 0.6198, 0.3662, 0.4123], ["As", 0.8764, 0.1183, 0.4111], ["As", 0.6109, 0.875, 0.4039], ["As", 0.8682, 0.626, 0.4077], ["Ga", 0.9973, 0.2495, 0.3637], ["Ga", 0.2472, 0.9943, 0.3643], ["Ga", 0.0002, 0.7523, 0.365], ["Ga", 0.2441, 0.4908, 0.3612], ["Ga", 0.4981, 0.2527, 0.3621], ["Ga", 0.7499, 0.9968, 0.3632], ["Ga", 0.4934, 0.7463, 0.3607], ["Ga", 0.7471, 0.4934, 0.3642], ["As", 0.125, 0.125, 0.317], ["As", 0.375, 0.375, 0.317], ["As", 0.125, 0.625, 0.317], ["As", 0.375, 0.875, 0.317], ["As", 0.625, 0.125, 0.317], ["As", 0.875, 0.375, 0.317], ["As", 0.625, 0.625, 0.317], ["As", 0.875, 0.875, 0.317], ["Ga", 0.0, 0.0, 0.2717], ["Ga", 0.25, 0.25, 0.2717], ["Ga", 0.0, 0.5, 0.2717], ["Ga", 0.25, 0.75, 0.2717], ["Ga", 0.5, 0.0, 0.2717], ["Ga", 0.75, 0.25, 0.2717], ["Ga", 0.5, 0.5, 0.2717], ["Ga", 0.75, 0.75, 0.2717], ["As", 0.125, 0.375, 0.2264], ["As", 0.375, 0.125, 0.2264], ["As", 0.125, 0.875, 0.2264], ["As", 0.375, 0.625, 0.2264], ["As", 0.625, 0.375, 0.2264], ["As", 0.875, 0.125, 0.2264], ["As", 0.625, 0.875, 0.2264], ["As", 0.875, 0.625, 0.2264], ["Ga", 0.0, 0.25, 0.1811], ["Ga", 0.25, 0.0, 0.1811], ["Ga", 0.0, 0.75, 0.1811], ["Ga", 0.25, 0.5, 0.1811], ["Ga", 0.5, 0.25, 0.1811], ["Ga", 0.75, 0.0, 0.1811], ["Ga", 0.5, 0.75, 0.1811], ["Ga", 0.75, 0.5, 0.1811], ["As", 0.125, 0.125, 0.1358], ["As", 0.375, 0.375, 0.1358], ["As", 0.125, 0.625, 0.1358], ["As", 0.375, 0.875, 0.1358], ["As", 0.625, 0.125, 0.1358], ["As", 0.875, 0.375, 0.1358], ["As", 0.625, 0.625, 0.1358], ["As", 0.875, 0.875, 0.1358], ["Ga", 0.0013, 0.0055, 0.087], ["Ga", 0.2469, 0.2524, 0.0898], ["Ga", 0.0031, 0.4979, 0.0892], ["Ga", 0.2526, 0.7456, 0.0868], ["Ga", 0.4966, 0.0021, 0.0932], ["Ga", 0.7564, 0.2495, 0.0886], ["Ga", 0.4938, 0.506, 0.089], ["Ga", 0.7563, 0.7464, 0.0938], ["As", 0.1279, 0.3767, 0.0415], ["As", 0.3681, 0.1187, 0.0445], ["As", 0.132, 0.8814, 0.0402], ["As", 0.3644, 0.6098, 0.0399], ["As", 0.6347, 0.3919, 0.0423], ["As", 0.879, 0.1328, 0.039], ["As", 0.6263, 0.8715, 0.0545], ["As", 0.8751, 0.6291, 0.0451], ["Ga", 0.9971, 0.2841, 0.9874], ["Ga", 0.2987, 0.9572, 0.9942], ["Ga", 0.0048, 0.7453, 0.9988], ["Ga", 0.1906, 0.5047, 0.9792], ["Ga", 0.5329, 0.2233, 0.0167], ["Ga", 0.7245, 0.005, 0.0085], ["Ga", 0.5076, 0.7447, 0.0104], ["Ga", 0.7291, 0.5481, 0.9951], ["Y", 0.2059, 0.4243, 0.8702], ["Y", 0.084, 0.5298, 0.6231], ["Nb", 0.4609, 0.4564, 0.7878], ["O", 0.0285, 0.3113, 0.8785], ["O", 0.1255, 0.8541, 0.5362], ["O", 0.1838, 0.3854, 0.5842], ["O", 0.9614, 0.901, 0.6121], ["O", 0.9234, 0.2719, 0.7543], ["O", 0.7834, 0.6665, 0.7103], ["O", 0.6164, 0.122, 0.9833], ["O", 0.1418, 0.6962, 0.766], ["O", 0.9556, 0.521, 0.7303], ["O", 0.4606, 0.845, 0.7419], ["Nb", 0.1, 0.1658, 0.8976], ["Nb", 0.9333, 0.0373, 0.7227], ["Nb", 0.0814, 0.6241, 0.8165], ["Y", 0.7552, 0.5704, 0.8215], ["O", 0.9709, 0.6554, 0.6607], ["O", 0.4005, 0.9544, 0.4933], ["O", 0.4121, 0.6038, 0.7506], ["Y", 0.9077, 0.2393, 0.8227], ["O", 0.2439, 0.9327, 0.815], ["Y", 0.0754, 0.3734, 0.737], ["O", 0.3582, 0.1294, 0.788], ["Y", 0.5216, 0.9953, 0.9305], ["O", 0.9219, 0.6545, 0.7994], ["O", 0.3296, 0.4067, 0.7477], ["O", 0.9627, 0.3999, 0.6601], ["Y", 0.0888, 0.2709, 0.5388], ["O", 0.4643, 0.7472, 0.829], ["O", 0.0071, 0.6268, 0.5665], ["O", 0.0175, 0.1241, 0.6776], ["O", 0.7548, 0.811, 0.4965], ["O", 0.0541, 0.4223, 0.9537], ["Nb", 0.9162, 0.4399, 0.9117], ["Y", 0.6003, 0.4445, 0.6285], ["Y", 0.8939, 0.2171, 0.6325], ["O", 0.1238, 0.1455, 0.4795], ["O", 0.7192, 0.4201, 0.6999], ["O", 0.7656, 0.2726, 0.5047], ["O", 0.2388, 0.6239, 0.8439], ["Y", 0.9683, 0.7146, 0.7301], ["O", 0.1328, 0.6556, 0.9817], ["O", 0.3686, 0.0295, 0.6982], ["O", 0.5675, 0.828, 0.9002], ["O", 0.1991, 0.203, 0.7325], ["Y", 0.3225, 0.7672, 0.7843], ["O", 0.5124, 0.6725, 0.5624], ["O", 0.571, 0.1048, 0.7393], ["O", 0.757, 0.5778, 0.6332], ["O", 0.0317, 0.5471, 0.8822], ["Nb", 0.6194, 0.1414, 0.6085], ["Y", 0.9512, 0.9297, 0.8453], ["O", 0.7369, 0.8173, 0.5824], ["O", 0.4999, 0.5983, 0.6727], ["O", 0.4229, 0.0183, 0.8669], ["O", 0.7873, 0.8432, 0.864], ["O", 0.9164, 0.1045, 0.8776], ["O", 0.4142, 0.4642, 0.8444], ["O", 0.6148, 0.6296, 0.4742], ["O", 0.9246, 0.3437, 0.5764], ["O", 0.0682, 0.1646, 0.9551], ["Y", 0.1952, 0.0622, 0.6684], ["O", 0.3016, 0.7945, 0.899], ["O", 0.833, 0.4154, 0.8599], ["O", 0.2881, 0.224, 0.6463], ["O", 0.841, 0.5527, 0.5055], ["O", 0.9189, 0.0209, 0.783], ["O", 0.7356, 0.9503, 0.9523], ["Y", 0.4435, 0.6483, 0.8858], ["Y", 0.3945, 0.2234, 0.7244], ["O", 0.6249, 0.6662, 0.9765], ["O", 0.6118, 0.5178, 0.7788], ["O", 0.4989, 0.2608, 0.5942], ["Y", 0.807, 0.7855, 0.6451], ["O", 0.2437, 0.2361, 0.8896], ["O", 0.2341, 0.628, 0.5807], ["O", 0.1183, 0.9956, 0.8853], ["O", 0.9507, 0.7727, 0.944], ["O", 0.1251, 0.986, 0.7349], ["Nb", 0.3886, 0.5836, 0.5492], ["O", 0.6416, 0.0752, 0.477], ["O", 0.6859, 0.7377, 0.7913], ["O", 0.703, 0.2777, 0.6329], ["O", 0.0359, 0.1389, 0.5869], ["O", 0.6382, 0.857, 0.6877], ["O", 0.5589, 0.039, 0.5637], ["Nb", 0.5265, 0.9709, 0.7083], ["O", 0.0973, 0.6333, 0.4792], ["O", 0.4348, 0.8704, 0.9824], ["Nb", 0.2828, 0.9467, 0.8792], ["Y", 0.5969, 0.6954, 0.7291], ["O", 0.4259, 0.482, 0.5043], ["Nb", 0.3758, 0.5091, 0.6959], ["Nb", 0.1298, 0.6914, 0.5375], ["O", 0.2095, 0.9813, 0.6005], ["Y", 0.1269, 0.6979, 0.9125], ["O", 0.2922, 0.1998, 0.5521], ["Nb", 0.3305, 0.3036, 0.5974], ["Y", 0.5505, 0.1399, 0.8245], ["Y", 0.7046, 0.6652, 0.5415], ["Nb", 0.6271, 0.8231, 0.8382], ["O", 0.6497, 0.6367, 0.8724], ["O", 0.2697, 0.5322, 0.9261], ["O", 0.5587, 0.0606, 0.6535], ["O", 0.3073, 0.0131, 0.938], ["O", 0.8134, 0.5455, 0.9422], ["Y", 0.3697, 0.0166, 0.5531], ["O", 0.8011, 0.1146, 0.701], ["O", 0.2236, 0.5169, 0.6746], ["O", 0.1051, 0.1522, 0.8189], ["O", 0.1021, 0.4544, 0.8043], ["O", 0.6915, 0.464, 0.562], ["O", 0.457, 0.3715, 0.6791], ["Y", 0.7778, 0.1331, 0.9254], ["Nb", 0.0504, 0.9754, 0.5743], ["Y", 0.7416, 0.9671, 0.5364], ["O", 0.2977, 0.6911, 0.5078], ["O", 0.4067, 0.4664, 0.5953], ["O", 0.7751, 0.0912, 0.5931], ["Nb", 0.8244, 0.4015, 0.5335], ["O", 0.9082, 0.8871, 0.7018], ["O", 0.6114, 0.9642, 0.8128], ["Y", 0.7188, 0.2532, 0.7401], ["O", 0.863, 0.304, 0.9473], ["O", 0.9889, 0.3902, 0.498], ["O", 0.6205, 0.1307, 0.8916], ["O", 0.95, 0.0016, 0.5199], ["O", 0.7252, 0.2178, 0.8069], ["Y", 0.7524, 0.7561, 0.9267], ["Nb", 0.8433, 0.5158, 0.6819], ["O", 0.0597, 0.7713, 0.8519], ["O", 0.5179, 0.3044, 0.7766], ["Nb", 0.2022, 0.0815, 0.7794]]}, "definitions": "The barrier for holes is the channel's valence edge less the insulator's, and that for electrons is the insulator's conduction edge less the channel's. By our own rule, the glass's valence edge passes over one filled level for every 20 anions, which in oxides usually puts it 0.2 to 0.7 eV under the highest, and with nitrogen can put it further. Its conduction edge passes over up to as many empty levels that are spread over fewer than ten atoms.", "run_times": ["r²SCAN and HSE06 on the channel's crystal in our DFT code (8 atoms): 46 s on 16 vCPUs (Intel Xeon).", "melt, quench and vibrations of the glass with PET-MAD, 6 runs (99 atoms): 999 to 1,893 s each on 4 vCPUs (AMD EPYC, Intel Xeon).", "r²SCAN relaxation of the glass in our DFT code, 6 runs (99 atoms): 93 to 601 s each on 16 vCPUs (AMD EPYC, Intel Xeon).", "levels of the glass in our DFT code, once with HSE06 and twice with dielectric-dependent PBE0, 6 runs (99 atoms): 321 to 788 s each on 16 vCPUs (AMD EPYC, Intel Xeon).", "melt and quench of the insulator on the channel with PET-MAD, 10 runs (222 atoms): 497 to 1,052 s each on 16 vCPUs (AMD EPYC, Intel Xeon).", "r²SCAN relaxation of the stack in our DFT code, 10 runs (222 atoms): 207 to 585 s each on 16 vCPUs (AMD EPYC, Intel Xeon)."]}